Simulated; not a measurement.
{"formula": "GaCrF6", "space_group": "R-3", "property": "infrared spectrum", "method": {"name": "r²SCAN+U (U = 1 eV on Cr), from the harmonic vibrations at Γ and the Born charges, with those charges from Berry phases, and with the electronic permittivity in HSE06", "program": "dft", "known_error": "In our tests of r²SCAN on 200 measured infrared and Raman lines of 41 crystals, half of the frequencies were within 1.6% and nine in ten within 7%, soft ones worst, but no intensity was compared with a measurement; none of those tests was on a magnet."}, "notes": ["In our tests HSE06's electronic permittivity was 5% below the measured one in MnO, and 7 to 25% below PBEsol+U's in four oxides.", "By symmetry, the optical modes are 3Ag + 3Eg, seen in Raman spectra alone; and 4Au + 4Eu, seen in infrared spectra alone.", "Only a few kinds of bond are examined in naming a mode's motion, so it may also stretch others.", "The lines are at their harmonic, transverse frequencies. Stability away from Γ wasn't calculated. Intensities are areas, averaged over directions and for a mole of the formula as it's written. A relative one has the largest as 100, and is null where symmetry forbids the line. Brackets give the direction of the field that is absorbed. Only the main shares of the kinetic energy are given.", "The remaining notes are on the crystal's structure and ground state.", "In our tests on five chlorides and bromides, the gap in r²SCAN with a U was up to 1.5 eV too narrow. We have tested no fluoride, whose gap may be several eV too narrow.", "r²SCAN+U can choose the wrong magnetic order, or give one to a crystal that really has none."], "values": {"infrared_active_lines": 8, "strongest_line_cm-1": 555, "its_intensity_km_per_mol": 1137, "total_intensity_km_per_mol": 2685, "highest_polar_longitudinal_frequency_cm-1": 696, "lines": [{"frequency_cm-1": 149, "symmetry": "Eg", "relative_intensity": null, "raman_active": true, "kinetic_energy": "F 100%"}, {"frequency_cm-1": 199, "symmetry": "Eu (⊥ c)", "relative_intensity": 5, "raman_active": false, "kinetic_energy": "F 94%"}, {"frequency_cm-1": 230, "symmetry": "Au (∥ c)", "relative_intensity": 14, "raman_active": false, "kinetic_energy": "F 64%, Ga 36%"}, {"frequency_cm-1": 244, "symmetry": "Ag", "relative_intensity": null, "raman_active": true, "kinetic_energy": "F 100%"}, {"frequency_cm-1": 249, "symmetry": "Eu (⊥ c)", "relative_intensity": 24, "raman_active": false, "kinetic_energy": "F 42%, Ga 38%, Cr 20%"}, {"frequency_cm-1": 255, "symmetry": "Au (∥ c)", "relative_intensity": 8, "raman_active": false, "kinetic_energy": "F 80%, Cr 19%"}, {"frequency_cm-1": 297, "symmetry": "Ag", "relative_intensity": null, "raman_active": true, "kinetic_energy": "F 100%"}, {"frequency_cm-1": 330, "symmetry": "Eg", "relative_intensity": null, "raman_active": true, "kinetic_energy": "F 100%"}, {"frequency_cm-1": 409, "symmetry": "Eu (⊥ c)", "relative_intensity": 24, "raman_active": false, "kinetic_energy": "Cr 41%, F 35%, Ga 25%"}, {"frequency_cm-1": 411, "symmetry": "Au (∥ c)", "relative_intensity": 0, "raman_active": false, "kinetic_energy": "Cr 40%, Ga 30%, F 29%"}, {"frequency_cm-1": 481, "symmetry": "Eg", "relative_intensity": null, "raman_active": true, "kinetic_energy": "F 100%", "motion": "stretches Cr–F and Ga–F"}, {"frequency_cm-1": 546, "symmetry": "Au (∥ c)", "relative_intensity": 62, "raman_active": false, "kinetic_energy": "F 78%, Cr 19%", "motion": "stretches Cr–F and Ga–F"}, {"frequency_cm-1": 555, "symmetry": "Eu (⊥ c)", "relative_intensity": 100, "raman_active": false, "kinetic_energy": "F 81%, Cr 16%", "motion": "stretches Cr–F and Ga–F"}, {"frequency_cm-1": 656, "symmetry": "Ag", "relative_intensity": null, "raman_active": true, "kinetic_energy": "F 100%", "motion": "stretches Ga–F and Cr–F"}]}, "structure": {"cell": {"a": 4.938, "c": 13.195}, "sites": [["Ga", "3a", 0, 0, 0], ["Cr", "3b", 0, 0, 0.5], ["F", "18f", 0.0023, 0.3776, 0.7494]], "relaxed_in": "r²SCAN+U (U = 1 eV on Cr)", "starting_structure": "a calculated one, made by putting other elements into a structure from the Materials Project or the Crystallography Open Database and relaxing it with the learned potential PET-OMat"}, "ground_state": {"method": "r²SCAN+U", "program": "dft", "energy_above_hull_meV_per_atom": 1, "magnetic_order": "ferromagnetic"}, "notes_on_the_results": {"notes": ["The Born charges, as means over directions and each element's atoms, are 3.44 for Ga, 3.29 for Cr and −1.12 for F. A line's dipole needn't follow from the mean Born charges, since their principal values run from −2.06 to −0.62 for F."]}, "run_times": {"this_property": ["r²SCAN+U finite-difference Γ-point phonons with their ground state (8 atoms, 100 k-points, spin-polarised): 33 s on 16 vCPUs (AMD EPYC).", "r²SCAN+U single point with Berry-phase polarisation, 9 runs (8 atoms, 5×5×5 k-mesh, spin-polarised): 7 to 19 s each on 4 vCPUs (AMD EPYC), summing to 2.6 min.", "HSE06 single point (8 atoms, 3×3×3 k-mesh, spin-polarised): 8 s on 16 vCPUs (AMD EPYC).", "HSE06 DFPT permittivity and Born charges with their ground state (8 atoms, 3×3×3 k-mesh, further k-points of its own for the field's response, spin-polarised): 43 s on 16 vCPUs (AMD EPYC).", "Together these used 33 vCPU-minutes."]}}